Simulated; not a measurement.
{"formula": "Ac2NbVO6", "space_group": "R-3", "property": "magnetic ground state among collinear orders", "method": {"name": "r²SCAN+U (U = 1 eV on V)", "program": "dft", "known_error": "On oxides and halides with a U in our tests, it told rightly whether a magnet has a net moment or is an antiferromagnet in 158 of 184, missed measured ordered moments by 0.3 μB on average, and gave an order to 10 of 11 that really have none."}, "notes": ["The moments are spins alone, and a site's is that within a sphere whose radius is about 0.4 of its atom's shortest bond. That holds only a third to three quarters of a 4d or 5d ion's spin.", "The values with spin–orbit coupling rest on a further run, with no atom moved and the spins started along c. All the others leave it out."], "caution": "Some of these results are doubtful; see the notes after them.", "structure": {"cell": {"a": 5.88, "c": 13.551}, "sites": [["Ac", "6c", 0, 0, 0.2491], ["Nb", "3a", 0, 0, 0], ["V", "3b", 0, 0, 0.5], ["O", "18f", 0.003, 0.4332, 0.7478]], "relaxed_in": "r²SCAN+U (U = 1 eV on V)", "starting_structure": "a calculated one from the Alexandria database"}, "values": {"magnetic_order": "ferrimagnetic", "kind_of_order_is_decided_in_this_method": true, "net_moment_μB_per_formula_unit": 2.0, "magnetisation_T": 0.17, "site_moments_μB": {"Nb": -0.35, "V": 2.09}, "with_spin_orbit": {"sizes_of_spin_moments_μB": {"Nb": 0.35, "V": 2.09}, "net_spin_moment_μB_per_formula_unit": 2.0}, "without_it_on_the_same_k_points": {"sizes_of_spin_moments_μB": {"Nb": 0.35, "V": 2.09}, "net_spin_moment_μB_per_formula_unit": 2.0}, "list_of_orders": [{"order": "parallel spins on V with Nb opposed", "energy_meV_per_magnetic_atom": 0}, {"order": "spins opposed in 2/3 of the V–V pairs at 5.65 Å", "energy_meV_per_magnetic_atom": 24}, {"order": "spins opposed in 1/6 of the V–V pairs at 5.65 Å", "energy_meV_per_magnetic_atom": 28}, {"order": "spins opposed in all of the V–V pairs at 5.65 Å", "energy_meV_per_magnetic_atom": 56}]}, "ground_state": {"method": "r²SCAN+U", "program": "dft", "energy_above_hull_meV_per_atom": 33}, "notes_on_the_results": {"notes": ["By their coarse meshes of k-points, the list's energies can be several meV off.", "The lowest calculated mixture of competing phases rests on the fitted energy of V, with which that metal's compounds are usually off by 0.1 eV for each of its atoms, and seldom by over 0.3. Alloys and other metal-rich compounds of V are left out in r²SCAN+U, and one of them might lower the mixture.", "The pairs that O bridges at over 140° are Nb–O–V at 4.08 Å (158°), all opposed.", "This is the lowest state found from 13 collinear starts. The list's distances and energies, per V, are from rougher runs with fewer k-points, on the structure relaxed from parallel spins. With the two compared states relaxed and with the full k-points, the best other state whose large spins aren't parallel lies 14.7 meV per V higher. The list leaves out further states, from +57 up.", "The electrons with a U may settle in several states, and this is the lowest that a search found in this cell.", "The crystal has moments on Nb, which has no U, and in our tests on such compounds the gap in r²SCAN+U was typically a third of HSE06's."]}}